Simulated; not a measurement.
{"formula": "GaV4Se8", "space_group": "F-43m", "property": "the paramagnet's gap, local moments and mass enhancement, from its d electrons' repulsion", "method": {"name": "DFT+DMFT, starting from the crystal as relaxed in r²SCAN", "program": "w2dynamics 1.1.5; Quantum ESPRESSO 7.5; TRIQS 4.0.2", "settings": {"double_counting": "fixed", "bands": "pbesol", "kelvin": 600, "anion_u": true}, "run_in": "PBEsol+DMFT at 600 K with a fixed double counting", "by_quantity": ["band gap, Sommerfeld coefficient: PBEsol+DMFT at 600 K with a fixed double counting, paramagnetic"], "in_general": "Dynamical mean-field theory solves open d shells' density–density repulsion by quantum Monte Carlo, without magnetic order, spin–orbit coupling or correlations between atoms. It starts from DFT, with a fixed U lowering anions' p levels. U is from linear response (±0.5 eV), and J 70% of the atom's. Gaps are mostly within 1 eV of measurement (Fe₂O₃'s is nearly doubled), γ within about threefold. Some Mott insulators stay metallic. This calculation starts from PBEsol's bands. In our tests its gaps on r²SCAN's and PBEsol's bands differed by up to about 0.8 eV, either way. On r²SCAN's its γ was lower in 9 of 10 metals, typically by 15%, and so further below measurement in 8. On r²SCAN's bands over a third of the high-spin oxides of Mn, Fe and Co didn't settle, and so got no values. On PBEsol's, the fluoride MnF₂'s gap is 2 to 4 eV too narrow. Quantum ESPRESSO gives the bands and U. TRIQS gives the orbitals and lattice sums, and w2dynamics the Monte Carlo, which TRIQS repeats. Our own scripts run the loop, fit the self-energy, and derive gaps, masses and γ.", "caveats": ["Peaks that lie over 1 eV away are rough, and may merge.", "A broad band may give none, though it holds many states. A lasting moment is the square root of the spin's correlation over an imaginary time of ħ/2kT.", "The ground state's runs didn't search the filling of the open d or f shell, so a state of lower energy, perhaps with a gap, may have been missed.", "Hund's coupling, the double counting and the use of a U on anions were chosen here to suit measured gaps, masses and heat capacities, perhaps including this crystal's."]}, "notes": ["DFT+DMFT of the paramagnet at 600 K, by w2dynamics and TRIQS on Quantum ESPRESSO's PBEsol bands without spin. The p levels are lowered by a fixed U, from linear response in other compounds: 3 eV on Se. The d shells have U from linear response and J at 70% of the free atom's: 5.0 and 0.64 eV for V. The double counting is fixed at the bands' own d counts, which holds the shells near those, in place of the density's feedback."], "values": {"paramagnet's_state_by_DMFT_(insulator_semimetal_bad_metal_damped_metal_or_Fermi_liquid)": "damped metal", "paramagnet's_gap_by_DMFT_in_eV": 0, "magnetic_ions'_share_of_the_states_at_the_poorer_edge_of_the_gap_by_DMFT_taken_as_0_if_there_is_no_gap_or_a_wide_band_sets_it_in_%": 0, "mass_enhancement_by_DMFT": 2.5, "electronic_heat_capacity_coefficient_γ_by_DMFT_per_formula_unit_in_mJ/(mol_K²)": 69.1, "paramagnet's_largest_lasting_local_moment_along_one_axis_by_DMFT_in_μB": 1.1, "largest_instantaneous_local_moment_along_one_axis_by_DMFT_in_μB": 2.09}, "structure": {"cell": {"a": 10.202}, "sites": [["Ga", "4a", 0, 0, 0], ["V", "16e", 0.396, 0.396, 0.396], ["Se", "16e", 0.1365, 0.1365, 0.1365], ["Se", "16e", 0.6307, 0.6307, 0.6307]], "relaxed_in": "r²SCAN", "starting_structure": "a measured one from the Crystallography Open Database"}, "notes_on_the_results": {"notes": ["The paramagnet has no gap. Within a few kT of the Fermi level it has 0.66 states per eV per atom, against 0.87 in the bands. Its quasiparticles are 2.5 times as heavy as band electrons. Without that mass, but shifted by the self-energy and interpolated onto a finer mesh, their bands would have 0.91 states per eV per atom over about 0.1 eV at the Fermi level, or 11.8 per formula unit. With the mass, that gives a γ of 69.1 mJ/(mol K²) per formula unit, or 5.3 per atom, to which phonons would add. Those shifted bands' states are 92% V d, and the mass is the mean over them of each orbital's own, which is 1 − Im Σ/ω at the first Matsubara frequency, with 1 for the rest. With neither the mass nor the shift, the same sum gives 12.0 states per eV per formula unit, and a γ of 28.3. The quasiparticles are short-lived at 600 K, which makes it a damped metal, and the mass and γ rough. Their scattering rate, as a half-width, is 1.4 kT. Extrapolated to zero frequency, −Im Σ keeps 73% of its value at the first Matsubara frequency. That part is scattering, so at this temperature most of the added mass is only apparent. They count as short-lived beyond 50%, if that rate is also over 0.5 kT.", "V's d shell holds 3.73 electrons with its share of the bonds (3.75 in the bands), and that number fluctuates by ±0.89. Electrons in each orbital, lowest level first, with its mass enhancement: t₂g 0.86 (2.7); t₂g 0.79 (2.6) × 2; eg 0.64 (1.3) × 2.", "V's moment is 2.09 μB at any instant, as a root mean square along one axis, and 1.05 μB of that lasts rather than being screened. Independent electrons with these occupations would have 1.52 μB at any instant. Its d states peak at about −2.3, +0.0 and +1.4 eV from the Fermi level. Peaks that lie over 1 eV away are rough, and may merge. A broad band may give none, though it holds many states. A lasting moment is the square root of the spin's correlation over an imaginary time of ħ/2kT. In a Fermi liquid it shrinks on cooling, and under about 0.15 μB it can't be told from zero."]}, "run_times": {"this_calculation": ["Quantum ESPRESSO, DFPT@PBEsol linear-response Hubbard U with its ground state (13 atoms, 1 perturbed atom, coarse k- and q-meshes): 2.6 min on 16 vCPUs (AMD EPYC)."]}}